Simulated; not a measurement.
{"formula": "Sr5SnSe6", "space_group": "C2/m", "property": "orbital make-up of the electronic states", "method": {"name": "r²SCAN+rVV10, with Löwdin's projections of the states", "program": "our DFT code", "known_error": "In our tests on 61 crystals, our DFT code and VASP agreed within 0.05 eV on a centre and 1 point on a share nine times in ten, but another choice of orbitals often changes a share by 10 to 60% of itself, and typically moves a centre by 0.1 eV, or by 0.3 for an early metal's d and 0.7 for a metal's p."}, "notes": ["Our DFT code projects the states on free atoms' orbitals, made orthogonal by Löwdin's method, and our own script averages over energy, so counts and shares are approximate.", "A shell's centre is the mean energy of the middle 80% of its filled states, over all its element's atoms, and its marks are the means around their 10% and 90% points. Its count includes its share of the bonds, so a formally empty shell has one too.", "Energies are from the valence-band top, and states are counted down to −17 eV. A shell may have gaps between its marks, so its centre is a mean and needn't be a level. Weight in a distant band can pull a mark far out, and the centre too.", "The shares of the highest filled and the lowest empty state are means over any states that are degenerate with them. Those within 0.3 eV can differ, since a flatter band nearby can outweigh that state.", "The rest of the states lies in shells that aren't named, such as most elements' outer s, or in no orbital, as between the atoms. Most metals' empty p shells aren't projected on, so their neighbours' counts and shares take in part of that weight.", "The empty d shell of Sr is projected on for the shares, and not for the counts.", "The d shell of Sr is wide enough to take in part of the neighbours' states, so its weight in the filled states can be too high.", "These states are calculated without spin–orbit coupling, which would split Se 4p and Sn 5p.", "The remaining notes are on the crystal's structure and ground state.", "The gap in r²SCAN+rVV10 is typically 20 to 30% too narrow, by our tests."], "values": {"filled_shells": {"Sn 5s": {"electrons_per_atom": 1.9, "centre_eV": -5.07, "lower_mark_eV": -7.2, "upper_mark_eV": -0.1}, "Sn 5p": {"electrons_per_atom": 1.7, "centre_eV": null, "lower_mark_eV": null, "upper_mark_eV": -2.0}, "Se 4p": {"electrons_per_atom": 5.3, "centre_eV": -1.72, "lower_mark_eV": -2.8, "upper_mark_eV": -0.9}}, "shares_within_0.3_eV_of_the_valence_band_top_percent": {"Se 4p": 57, "Sn 5s": 26, "Sr 4d": 14, "the rest": 3}, "shares_within_0.3_eV_of_the_conduction_band_bottom_percent": {"Sr 4d": 93, "Se 4p": 3, "the rest": 5}, "shares_of_the_highest_filled_state_percent": {"Se 4p": 55, "Sn 5s": 28, "Sr 4d": 15, "the rest": 2}, "shares_of_the_lowest_empty_state_percent": {"Sr 4d": 95, "Se 4p": 1, "the rest": 4}}, "structure": {"cell": {"a": 7.608, "b": 13.177, "c": 7.607, "beta": 109.46}, "sites": [["Sr", "2a", 0, 0, 0], ["Sr", "4g", 0, 0.3343, 0], ["Sr", "4h", 0, 0.1669, 0.5], ["Sn", "2d", 0, 0.5, 0.5], ["Se", "4i", 0.2522, 0, 0.7477], ["Se", "8j", 0.2479, 0.3349, 0.7483]], "relaxed_in": "r²SCAN+rVV10", "starting_structure": "a calculated one from the Alexandria database"}, "ground_state": {"method": "r²SCAN+rVV10", "program": "our DFT code", "energy_above_hull_meV_per_atom": 24, "magnetic_order": "none"}, "notes_on_the_results": {"notes": ["Part of Sn 5p lies far down, among the s bands, which pull its lower mark down to −10.6 eV, and can pull its centre too, which comes out at −3.34 eV, so neither is given as a value."]}, "run_times": {"this_property": ["Our DFT code, r²SCAN+rVV10 single point with density of states, 2 runs (12 atoms, 4×4×4 k-mesh, 648-point k-mesh for the density of states): 46 to 59 s each on 16 vCPUs (AMD EPYC).", "Of these, the runs added for the analysis of the shells (methods run: r²SCAN+rVV10) used 12 vCPU-minutes.", "Of these, the runs added for the analysis of the band edges (methods run: r²SCAN+rVV10) used 16 vCPU-minutes.", "A calculation may also rest on runs that weren't added for it."]}}